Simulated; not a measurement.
{"series": "on α-cristobalite SiO₂(101) with 4.9 single silanols per nm²: MCl₄ binds at O–H and loses Cl as HCl", "what_changes": "the central atom M", "about": "These values are gathered from the members' own records, and the series may have further members that aren't given here. A pair of members is compared in the methods that have both. The methods disagree on it if two put it in opposite orders, each by more than any stated margin, and it's otherwise too close to tell if one is within that margin. Signs are counted likewise. A percentage is null where the mean size is within the margin. Agreement between methods doesn't show that they're right.", "quantities": [{"quantity": "the barrier from the lowest earlier minimum on the surface to the saddle, in eV", "methods_and_checks": ["Plane-wave PAW DFT on slabs in VASP 6.6.1, with no zero-point terms. A learned potential proposed the structures, r²SCAN+rVV10 converged them, and any other method is a single point on those. This sort of step missed our check against measurements. Against 4 measured apparent activation energies, of silanes with silica's OH and of water with Al–CH₃, with zero-point terms added, r²SCAN+rVV10 was off by 0.27 eV on average (31% of their mean size), and too low in 2. On the same structures the error was 0.26 eV (30%) in HSE06-D3(BJ), 0.28 eV (33%) in rev-vdW-DF2, 0.48 eV (56%) in RPBE. Of 5 differences over 0.3 eV between those cases, r²SCAN+rVV10 had the right sign in 3, and was off by 0.45 eV (55%) on average. One reference was measured in supercritical CO₂, and one is our slope through two measured rates. No barrier of a metal precursor, or on a nitride, was checked. As a rough test of energies, one molecule's ligand exchanges in r²SCAN+rVV10 released this share of a whole cycle's measured heat, which includes the film's condensation: 72% for Al₂O₃. These checks, and any counts of repeated searches, are from calculations in our DFT code, another code. On our DFT code's structures for 81 cases, VASP's barriers and energies differed from that code's by a mean 0.016 eV in r²SCAN+rVV10 (1.4% of their mean size), by 0.009 eV or less in HSE06-D3(BJ) and RPBE (under 1%), and by 0.031 eV in rev-vdW-DF2 (3%). In the 38 quickest of 64 cases that were repeated whole, r²SCAN+rVV10's values differed by a median 0.013 eV (1%). But three of those searches ended with another path or site, and had values up to fourfold, or 1.5 eV, apart. RPBE has no dispersion term, so can put a state that dispersion binds, as it does a large adsorbed molecule, far too high. The methods' agreement is therefore also counted without it. A value “on a cluster” is a hybrid's on the slab, corrected to the named method on a cluster that is cut from it, and so isn't independent of that hybrid's."], "members": [{"member": "Ge", "note": "Its own record lists a doubt.", "r²SCAN+rVV10": 0.8, "CCSD(T) on a cluster": 0.92, "HSE06-D3(BJ)": 0.82, "rev-vdW-DF2": 0.8, "RPBE": 1.07, "ωB97M-V on a cluster": 0.84}, {"member": "Sn", "r²SCAN+rVV10": 0.85, "CCSD(T) on a cluster": 0.92, "HSE06-D3(BJ)": 0.85, "rev-vdW-DF2": 0.84, "RPBE": 1.07, "ωB97M-V on a cluster": 0.89}], "agreement": {"margin": 0.03, "all methods but CCSD(T) on a cluster and RPBE and ωB97M-V on a cluster": {"on_each_member's_sign": {"agree": 2, "disagree": 0}, "on_each_pair's_order": {"agree": 0, "disagree": 0, "too_close_to_tell": 1}}, "all methods": {"on_each_member's_sign": {"agree": 2, "disagree": 0}, "on_each_pair's_order": {"agree": 0, "disagree": 0, "too_close_to_tell": 1}}, "HSE06-D3(BJ) against r²SCAN+rVV10": {"on_each_member's_sign": {"agree": 2, "disagree": 0}, "on_each_pair's_order": {"agree": 0, "disagree": 0, "too_close_to_tell": 1}, "mean_difference": 0.01, "mean_absolute_difference_as_percent_of_the_mean_size": 1.2, "mean_absolute_difference_in_changes_between_members_as_percent_of_their_mean_size": 40.0}, "rev-vdW-DF2 against r²SCAN+rVV10": {"on_each_member's_sign": {"agree": 2, "disagree": 0}, "on_each_pair's_order": {"agree": 1, "disagree": 0}, "mean_difference": -0.005, "mean_absolute_difference_as_percent_of_the_mean_size": 0.6, "mean_absolute_difference_in_changes_between_members_as_percent_of_their_mean_size": 20.0}, "CCSD(T) on a cluster against r²SCAN+rVV10": {"on_each_member's_sign": {"agree": 2, "disagree": 0}, "on_each_pair's_order": {"agree": 0, "disagree": 0, "too_close_to_tell": 1}, "mean_difference": 0.095, "mean_absolute_difference_as_percent_of_the_mean_size": 11.5, "mean_absolute_difference_in_changes_between_members_as_percent_of_their_mean_size": 100.0}, "RPBE against r²SCAN+rVV10": {"on_each_member's_sign": {"agree": 2, "disagree": 0}, "on_each_pair's_order": {"agree": 0, "disagree": 0, "too_close_to_tell": 1}, "mean_difference": 0.245, "mean_absolute_difference_as_percent_of_the_mean_size": 29.7, "mean_absolute_difference_in_changes_between_members_as_percent_of_their_mean_size": 100.0}, "ωB97M-V on a cluster against r²SCAN+rVV10": {"on_each_member's_sign": {"agree": 2, "disagree": 0}, "on_each_pair's_order": {"agree": 1, "disagree": 0}, "mean_difference": 0.04, "mean_absolute_difference_as_percent_of_the_mean_size": 4.8, "mean_absolute_difference_in_changes_between_members_as_percent_of_their_mean_size": 0.0}}}, {"quantity": "the largest rise on the whole way from the reactants to the products, any desorption included, in eV", "methods_and_checks": ["Plane-wave PAW DFT on slabs in VASP 6.6.1, with no zero-point terms. A learned potential proposed the structures, r²SCAN+rVV10 converged them, and any other method is a single point on those. This sort of step missed our check against measurements. Against 4 measured apparent activation energies, of silanes with silica's OH and of water with Al–CH₃, with zero-point terms added, r²SCAN+rVV10 was off by 0.27 eV on average (31% of their mean size), and too low in 2. On the same structures the error was 0.26 eV (30%) in HSE06-D3(BJ), 0.28 eV (33%) in rev-vdW-DF2, 0.48 eV (56%) in RPBE. Of 5 differences over 0.3 eV between those cases, r²SCAN+rVV10 had the right sign in 3, and was off by 0.45 eV (55%) on average. One reference was measured in supercritical CO₂, and one is our slope through two measured rates. No barrier of a metal precursor, or on a nitride, was checked. As a rough test of energies, one molecule's ligand exchanges in r²SCAN+rVV10 released this share of a whole cycle's measured heat, which includes the film's condensation: 72% for Al₂O₃. These checks, and any counts of repeated searches, are from calculations in our DFT code, another code. On our DFT code's structures for 81 cases, VASP's barriers and energies differed from that code's by a mean 0.016 eV in r²SCAN+rVV10 (1.4% of their mean size), by 0.009 eV or less in HSE06-D3(BJ) and RPBE (under 1%), and by 0.031 eV in rev-vdW-DF2 (3%). In the 38 quickest of 64 cases that were repeated whole, r²SCAN+rVV10's values differed by a median 0.013 eV (1%). But three of those searches ended with another path or site, and had values up to fourfold, or 1.5 eV, apart. RPBE has no dispersion term, so can put a state that dispersion binds, as it does a large adsorbed molecule, far too high. The methods' agreement is therefore also counted without it. A value “on a cluster” is a hybrid's on the slab, corrected to the named method on a cluster that is cut from it, and so isn't independent of that hybrid's."], "members": [{"member": "Ge", "note": "Its own record lists a doubt.", "r²SCAN+rVV10": 0.8, "CCSD(T) on a cluster": 0.92, "HSE06-D3(BJ)": 0.82, "rev-vdW-DF2": 0.8, "RPBE": 1.34, "ωB97M-V on a cluster": 0.84}, {"member": "Sn", "r²SCAN+rVV10": 0.98, "CCSD(T) on a cluster": 0.92, "HSE06-D3(BJ)": 0.86, "rev-vdW-DF2": 0.91, "RPBE": 1.29, "ωB97M-V on a cluster": 0.89}], "agreement": {"margin": 0.03, "all methods but CCSD(T) on a cluster and RPBE and ωB97M-V on a cluster": {"on_each_member's_sign": {"agree": 2, "disagree": 0}, "on_each_pair's_order": {"agree": 1, "disagree": 0}}, "all methods": {"on_each_member's_sign": {"agree": 2, "disagree": 0}, "on_each_pair's_order": {"agree": 0, "disagree": 1}}, "HSE06-D3(BJ) against r²SCAN+rVV10": {"on_each_member's_sign": {"agree": 2, "disagree": 0}, "on_each_pair's_order": {"agree": 1, "disagree": 0}, "mean_difference": -0.05, "mean_absolute_difference_as_percent_of_the_mean_size": 7.9, "mean_absolute_difference_in_changes_between_members_as_percent_of_their_mean_size": 77.8}, "rev-vdW-DF2 against r²SCAN+rVV10": {"on_each_member's_sign": {"agree": 2, "disagree": 0}, "on_each_pair's_order": {"agree": 1, "disagree": 0}, "mean_difference": -0.035, "mean_absolute_difference_as_percent_of_the_mean_size": 3.9, "mean_absolute_difference_in_changes_between_members_as_percent_of_their_mean_size": 38.9}, "CCSD(T) on a cluster against r²SCAN+rVV10": {"on_each_member's_sign": {"agree": 2, "disagree": 0}, "on_each_pair's_order": {"agree": 0, "disagree": 0, "too_close_to_tell": 1}, "mean_difference": 0.03, "mean_absolute_difference_as_percent_of_the_mean_size": 10.1, "mean_absolute_difference_in_changes_between_members_as_percent_of_their_mean_size": 100.0}, "RPBE against r²SCAN+rVV10": {"on_each_member's_sign": {"agree": 2, "disagree": 0}, "on_each_pair's_order": {"agree": 0, "disagree": 1}, "mean_difference": 0.425, "mean_absolute_difference_as_percent_of_the_mean_size": 47.8, "mean_absolute_difference_in_changes_between_members_as_percent_of_their_mean_size": 127.8}, "ωB97M-V on a cluster against r²SCAN+rVV10": {"on_each_member's_sign": {"agree": 2, "disagree": 0}, "on_each_pair's_order": {"agree": 1, "disagree": 0}, "mean_difference": -0.025, "mean_absolute_difference_as_percent_of_the_mean_size": 7.3, "mean_absolute_difference_in_changes_between_members_as_percent_of_their_mean_size": 72.2}}}, {"quantity": "the saddle's energy from the gas, in eV", "methods_and_checks": ["Plane-wave PAW DFT on slabs in VASP 6.6.1, with no zero-point terms. A learned potential proposed the structures, r²SCAN+rVV10 converged them, and any other method is a single point on those. This sort of step missed our check against measurements. Against 4 measured apparent activation energies, of silanes with silica's OH and of water with Al–CH₃, with zero-point terms added, r²SCAN+rVV10 was off by 0.27 eV on average (31% of their mean size), and too low in 2. On the same structures the error was 0.26 eV (30%) in HSE06-D3(BJ), 0.28 eV (33%) in rev-vdW-DF2, 0.48 eV (56%) in RPBE. Of 5 differences over 0.3 eV between those cases, r²SCAN+rVV10 had the right sign in 3, and was off by 0.45 eV (55%) on average. One reference was measured in supercritical CO₂, and one is our slope through two measured rates. No barrier of a metal precursor, or on a nitride, was checked. As a rough test of energies, one molecule's ligand exchanges in r²SCAN+rVV10 released this share of a whole cycle's measured heat, which includes the film's condensation: 72% for Al₂O₃. These checks, and any counts of repeated searches, are from calculations in our DFT code, another code. On our DFT code's structures for 81 cases, VASP's barriers and energies differed from that code's by a mean 0.016 eV in r²SCAN+rVV10 (1.4% of their mean size), by 0.009 eV or less in HSE06-D3(BJ) and RPBE (under 1%), and by 0.031 eV in rev-vdW-DF2 (3%). In the 38 quickest of 64 cases that were repeated whole, r²SCAN+rVV10's values differed by a median 0.013 eV (1%). But three of those searches ended with another path or site, and had values up to fourfold, or 1.5 eV, apart. RPBE has no dispersion term, so can put a state that dispersion binds, as it does a large adsorbed molecule, far too high. The methods' agreement is therefore also counted without it. A value “on a cluster” is a hybrid's on the slab, corrected to the named method on a cluster that is cut from it, and so isn't independent of that hybrid's."], "members": [{"member": "Ge", "note": "Its own record lists a doubt.", "r²SCAN+rVV10": 0.35, "CCSD(T) on a cluster": 0.44, "HSE06-D3(BJ)": 0.31, "rev-vdW-DF2": 0.4, "RPBE": 1.34, "ωB97M-V on a cluster": 0.34}, {"member": "Sn", "r²SCAN+rVV10": 0.19, "CCSD(T) on a cluster": 0.27, "HSE06-D3(BJ)": 0.16, "rev-vdW-DF2": 0.3, "RPBE": 1.29, "ωB97M-V on a cluster": 0.18}], "agreement": {"margin": 0.03, "all methods but CCSD(T) on a cluster and RPBE and ωB97M-V on a cluster": {"on_each_member's_sign": {"agree": 2, "disagree": 0}, "on_each_pair's_order": {"agree": 1, "disagree": 0}}, "all methods": {"on_each_member's_sign": {"agree": 2, "disagree": 0}, "on_each_pair's_order": {"agree": 1, "disagree": 0}}, "HSE06-D3(BJ) against r²SCAN+rVV10": {"on_each_member's_sign": {"agree": 2, "disagree": 0}, "on_each_pair's_order": {"agree": 1, "disagree": 0}, "mean_difference": -0.035, "mean_absolute_difference_as_percent_of_the_mean_size": 13.0, "mean_absolute_difference_in_changes_between_members_as_percent_of_their_mean_size": 6.2}, "rev-vdW-DF2 against r²SCAN+rVV10": {"on_each_member's_sign": {"agree": 2, "disagree": 0}, "on_each_pair's_order": {"agree": 1, "disagree": 0}, "mean_difference": 0.08, "mean_absolute_difference_as_percent_of_the_mean_size": 29.6, "mean_absolute_difference_in_changes_between_members_as_percent_of_their_mean_size": 37.5}, "CCSD(T) on a cluster against r²SCAN+rVV10": {"on_each_member's_sign": {"agree": 2, "disagree": 0}, "on_each_pair's_order": {"agree": 1, "disagree": 0}, "mean_difference": 0.085, "mean_absolute_difference_as_percent_of_the_mean_size": 31.5, "mean_absolute_difference_in_changes_between_members_as_percent_of_their_mean_size": 6.3}, "RPBE against r²SCAN+rVV10": {"on_each_member's_sign": {"agree": 2, "disagree": 0}, "on_each_pair's_order": {"agree": 1, "disagree": 0}, "mean_difference": 1.05, "mean_absolute_difference_as_percent_of_the_mean_size": 387.0, "mean_absolute_difference_in_changes_between_members_as_percent_of_their_mean_size": 68.8}, "ωB97M-V on a cluster against r²SCAN+rVV10": {"on_each_member's_sign": {"agree": 2, "disagree": 0}, "on_each_pair's_order": {"agree": 1, "disagree": 0}, "mean_difference": -0.01, "mean_absolute_difference_as_percent_of_the_mean_size": 3.7, "mean_absolute_difference_in_changes_between_members_as_percent_of_their_mean_size": 0.0}}}, {"quantity": "the adsorption energy, in eV", "methods_and_checks": ["Plane-wave PAW DFT on slabs in VASP 6.6.1, with no zero-point terms. A learned potential proposed the structures, r²SCAN+rVV10 converged them, and any other method is a single point on those. This sort of step missed our check against measurements. Against 4 measured apparent activation energies, of silanes with silica's OH and of water with Al–CH₃, with zero-point terms added, r²SCAN+rVV10 was off by 0.27 eV on average (31% of their mean size), and too low in 2. On the same structures the error was 0.26 eV (30%) in HSE06-D3(BJ), 0.28 eV (33%) in rev-vdW-DF2, 0.48 eV (56%) in RPBE. Of 5 differences over 0.3 eV between those cases, r²SCAN+rVV10 had the right sign in 3, and was off by 0.45 eV (55%) on average. One reference was measured in supercritical CO₂, and one is our slope through two measured rates. No barrier of a metal precursor, or on a nitride, was checked. As a rough test of energies, one molecule's ligand exchanges in r²SCAN+rVV10 released this share of a whole cycle's measured heat, which includes the film's condensation: 72% for Al₂O₃. These checks, and any counts of repeated searches, are from calculations in our DFT code, another code. On our DFT code's structures for 81 cases, VASP's barriers and energies differed from that code's by a mean 0.016 eV in r²SCAN+rVV10 (1.4% of their mean size), by 0.009 eV or less in HSE06-D3(BJ) and RPBE (under 1%), and by 0.031 eV in rev-vdW-DF2 (3%). In the 38 quickest of 64 cases that were repeated whole, r²SCAN+rVV10's values differed by a median 0.013 eV (1%). But three of those searches ended with another path or site, and had values up to fourfold, or 1.5 eV, apart. RPBE has no dispersion term, so can put a state that dispersion binds, as it does a large adsorbed molecule, far too high. The methods' agreement is therefore also counted without it. A value “on a cluster” is a hybrid's on the slab, corrected to the named method on a cluster that is cut from it, and so isn't independent of that hybrid's."], "members": [{"member": "Ge", "note": "Its own record lists a doubt.", "r²SCAN+rVV10": -0.45, "CCSD(T) on a cluster": -0.48, "HSE06-D3(BJ)": -0.51, "rev-vdW-DF2": -0.39, "RPBE": 0.27, "ωB97M-V on a cluster": -0.5}, {"member": "Sn", "r²SCAN+rVV10": -0.66, "CCSD(T) on a cluster": -0.65, "HSE06-D3(BJ)": -0.69, "rev-vdW-DF2": -0.55, "RPBE": 0.22, "ωB97M-V on a cluster": -0.71}], "agreement": {"margin": 0.03, "all methods but CCSD(T) on a cluster and RPBE and ωB97M-V on a cluster": {"on_each_member's_sign": {"agree": 2, "disagree": 0}, "on_each_pair's_order": {"agree": 1, "disagree": 0}}, "all methods": {"on_each_member's_sign": {"agree": 0, "disagree": 2}, "on_each_pair's_order": {"agree": 1, "disagree": 0}}, "HSE06-D3(BJ) against r²SCAN+rVV10": {"on_each_member's_sign": {"agree": 2, "disagree": 0}, "on_each_pair's_order": {"agree": 1, "disagree": 0}, "mean_difference": -0.045, "mean_absolute_difference_as_percent_of_the_mean_size": 8.1, "mean_absolute_difference_in_changes_between_members_as_percent_of_their_mean_size": 14.3}, "rev-vdW-DF2 against r²SCAN+rVV10": {"on_each_member's_sign": {"agree": 2, "disagree": 0}, "on_each_pair's_order": {"agree": 1, "disagree": 0}, "mean_difference": 0.085, "mean_absolute_difference_as_percent_of_the_mean_size": 15.3, "mean_absolute_difference_in_changes_between_members_as_percent_of_their_mean_size": 23.8}, "CCSD(T) on a cluster against r²SCAN+rVV10": {"on_each_member's_sign": {"agree": 2, "disagree": 0}, "on_each_pair's_order": {"agree": 1, "disagree": 0}, "mean_difference": -0.01, "mean_absolute_difference_as_percent_of_the_mean_size": 3.6, "mean_absolute_difference_in_changes_between_members_as_percent_of_their_mean_size": 19.0}, "RPBE against r²SCAN+rVV10": {"on_each_member's_sign": {"agree": 0, "disagree": 2}, "on_each_pair's_order": {"agree": 1, "disagree": 0}, "mean_difference": 0.8, "mean_absolute_difference_as_percent_of_the_mean_size": 144.1, "mean_absolute_difference_in_changes_between_members_as_percent_of_their_mean_size": 76.2}, "ωB97M-V on a cluster against r²SCAN+rVV10": {"on_each_member's_sign": {"agree": 2, "disagree": 0}, "on_each_pair's_order": {"agree": 1, "disagree": 0}, "mean_difference": -0.05, "mean_absolute_difference_as_percent_of_the_mean_size": 9.0, "mean_absolute_difference_in_changes_between_members_as_percent_of_their_mean_size": 0.0}}}, {"quantity": "the reaction energy, in eV", "methods_and_checks": ["Plane-wave PAW DFT on slabs in VASP 6.6.1, with no zero-point terms. A learned potential proposed the structures, r²SCAN+rVV10 converged them, and any other method is a single point on those. This sort of step missed our check against measurements. Against 4 measured apparent activation energies, of silanes with silica's OH and of water with Al–CH₃, with zero-point terms added, r²SCAN+rVV10 was off by 0.27 eV on average (31% of their mean size), and too low in 2. On the same structures the error was 0.26 eV (30%) in HSE06-D3(BJ), 0.28 eV (33%) in rev-vdW-DF2, 0.48 eV (56%) in RPBE. Of 5 differences over 0.3 eV between those cases, r²SCAN+rVV10 had the right sign in 3, and was off by 0.45 eV (55%) on average. One reference was measured in supercritical CO₂, and one is our slope through two measured rates. No barrier of a metal precursor, or on a nitride, was checked. As a rough test of energies, one molecule's ligand exchanges in r²SCAN+rVV10 released this share of a whole cycle's measured heat, which includes the film's condensation: 72% for Al₂O₃. These checks, and any counts of repeated searches, are from calculations in our DFT code, another code. On our DFT code's structures for 81 cases, VASP's barriers and energies differed from that code's by a mean 0.016 eV in r²SCAN+rVV10 (1.4% of their mean size), by 0.009 eV or less in HSE06-D3(BJ) and RPBE (under 1%), and by 0.031 eV in rev-vdW-DF2 (3%). In the 38 quickest of 64 cases that were repeated whole, r²SCAN+rVV10's values differed by a median 0.013 eV (1%). But three of those searches ended with another path or site, and had values up to fourfold, or 1.5 eV, apart. RPBE has no dispersion term, so can put a state that dispersion binds, as it does a large adsorbed molecule, far too high. The methods' agreement is therefore also counted without it. A value “on a cluster” is a hybrid's on the slab, corrected to the named method on a cluster that is cut from it, and so isn't independent of that hybrid's."], "members": [{"member": "Ge", "note": "Its own record lists a doubt.", "r²SCAN+rVV10": 0.03, "CCSD(T) on a cluster": -0.2, "HSE06-D3(BJ)": -0.1, "rev-vdW-DF2": 0.09, "RPBE": 0.43, "ωB97M-V on a cluster": -0.14}, {"member": "Sn", "note": "In RPBE another of its products lies lower.", "r²SCAN+rVV10": 0.2, "HSE06-D3(BJ)": 0.18, "rev-vdW-DF2": 0.28, "RPBE": 0.91}], "agreement": {"margin": 0.03, "all methods but CCSD(T) on a cluster and RPBE and ωB97M-V on a cluster": {"on_each_member's_sign": {"agree": 1, "disagree": 1}, "on_each_pair's_order": {"agree": 1, "disagree": 0}}, "all methods": {"on_each_member's_sign": {"agree": 1, "disagree": 1}, "on_each_pair's_order": {"agree": 1, "disagree": 0}}, "HSE06-D3(BJ) against r²SCAN+rVV10": {"on_each_member's_sign": {"agree": 1, "disagree": 0, "too_close_to_tell": 1}, "on_each_pair's_order": {"agree": 1, "disagree": 0}, "mean_difference": -0.075, "mean_absolute_difference_as_percent_of_the_mean_size": 65.2, "mean_absolute_difference_in_changes_between_members_as_percent_of_their_mean_size": 64.7}, "rev-vdW-DF2 against r²SCAN+rVV10": {"on_each_member's_sign": {"agree": 1, "disagree": 0, "too_close_to_tell": 1}, "on_each_pair's_order": {"agree": 1, "disagree": 0}, "mean_difference": 0.07, "mean_absolute_difference_as_percent_of_the_mean_size": 60.9, "mean_absolute_difference_in_changes_between_members_as_percent_of_their_mean_size": 11.8}, "RPBE against r²SCAN+rVV10": {"on_each_member's_sign": {"agree": 1, "disagree": 0, "too_close_to_tell": 1}, "on_each_pair's_order": {"agree": 1, "disagree": 0}, "mean_difference": 0.555, "mean_absolute_difference_as_percent_of_the_mean_size": 482.6, "mean_absolute_difference_in_changes_between_members_as_percent_of_their_mean_size": 182.4}}}]}